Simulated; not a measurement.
{"formula": "CuFeS2", "space_group": "I-42d", "property": "the electronic and static permittivities, Born charges and optical vibrations at Γ", "method": {"name": "the dielectric response, starting from the crystal as relaxed in B3LYP", "program": "our DFT code", "run_in": "B3LYP", "as_run": ["Our DFT code calculated the response to a field and the vibrations at Γ by perturbation theory in B3LYP, for the relaxed crystal, in its magnetic order. The force constants come from a coarser k-mesh than usual, on which soft polar vibrations come out too soft."], "by_quantity": ["birefringence: B3LYP, of the electrons alone, at long wavelengths; in size", "refractive index: B3LYP, of the electrons alone, at long wavelengths"], "in_general": "Perturbation theory gives the electronic permittivity and, except in most magnets, the Born charges. Where it can't take the ground state's functional, another stands in. Harmonic vibrations give the ions' part. Against measurements, r²SCAN's electronic permittivity was typically 5% off (HSE06's 2%), at worst 31% high or 66% low, and the top frequency 3%. Across 120 crystals, r²SCAN's static permittivity was typically 4% off below 20, and 21% above. Our DFT code gives the electrons' response and force constants. A repeat uses VASP. Our own scripts take slopes where runs give only forces or Berry phases, impose symmetry and sum rules, find the modes, and apply Gonze and Lee's formulas."}, "notes": ["Our DFT code calculated the response to a field and the vibrations at Γ by perturbation theory in B3LYP, for the relaxed crystal, in its magnetic order. The force constants come from a coarser k-mesh than usual, on which soft polar vibrations come out too soft."], "values": {"electronic_permittivity": 10.4, "static_permittivity": 13.8, "refractive_index": 3.225, "birefringence": 0.002, "lowest_optical_vibration_at_Γ_in_cm⁻¹": 81, "highest_vibration_at_Γ_without_the_longitudinal_shift_in_cm⁻¹": 339, "highest_vibration_at_Γ_with_the_longitudinal_shift_in_cm⁻¹": 378}, "structure": {"cell": {"a": 5.405, "c": 10.632}, "sites": [["Cu", "4a", 0, 0, 0], ["Fe", "4b", 0, 0, 0.5], ["S", "8d", 0.2616, 0.25, 0.125]], "relaxed_in": "B3LYP", "starting_structure": "a measured one from the Crystallography Open Database"}, "notes_on_the_results": {"notes": ["Electronic permittivity ε∞, with the ions held: 10.40 in the plane of a and b and 10.41 along c, with a mean of 10.40. Well below the gap and above the vibrations, the mean gives a refractive index of 3.225, and the birefringence is 0.002, with the higher index for a field along c.", "Born charges in e, as means over directions: Cu +0.92, Fe +3.00, S −1.96 (principal values −3.23, −1.76 and −0.89).", "Static permittivity, with the ions free and the cell held: 13.8 in the plane of a and b and 14.0 along c, with a mean of 13.8. Of the 3.44 that the ions add to the mean, 0.88 comes from the vibration at 303 cm⁻¹ (kinetic energy 56% S and 44% Fe), 0.85 from that at 327 cm⁻¹ (71% S and 29% Fe) and 0.79 from that at 339 cm⁻¹ (74% S and 26% Fe). The lowest vibration that adds 0.1 or more is at 114 cm⁻¹ (42% Fe, 40% Cu and 18% S), and adds 0.15. The polar vibrations' mean frequency, weighted by what each adds and taken over inverse squares, is 256 cm⁻¹. That leaves out those under 114 cm⁻¹, which together add only 0.04.", "Optical vibrations at Γ, without the longitudinal shift, in cm⁻¹: 81* (×2), 94, 96*, 114* (×2), 163* (×2), 189, 228*, 228* (×2), 256, 282, 303* (×2), 317, 327* (×2), 336, 339*. Those marked * are infrared-active. The lowest one's kinetic energy is 81% Cu and 13% S, and the highest one's 74% S and 26% Fe. With the field that a long polar wave brings, the highest frequency in any direction is 378 cm⁻¹."]}, "run_times": {"this_calculation": ["Our DFT code, B3LYP DFPT Γ-point phonons with their ground state (8 atoms, 3×3×3 k-mesh, spin-polarised): 14 min on 16 vCPUs (AMD EPYC).", "Our DFT code, B3LYP single point (8 atoms, 75 k-points, spin-polarised): 1.9 min on 16 vCPUs (AMD EPYC).", "Our DFT code, B3LYP DFPT permittivity and Born charges with their ground state, 2 runs (8 atoms, spin-polarised): 6.9 min (75 k-points) and 2.0 h (245 k-points) on 32 vCPUs (AMD EPYC).", "Together these used 72 vCPU-hours."]}}